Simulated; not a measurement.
{"formula": "Ba2ZnWO6", "space_group": "Fm-3m", "property": "relaxed structure and ground state", "method": {"name": "optB86b-vdW", "program": "VASP 6.6.1", "in_general": "The crystal is relaxed with density functional theory in VASP, a plane-wave PAW code, using optB86b-vdW, a nonlocal van der Waals functional, with spin. DFT starts from a learned potential's guess (PET-MAD or PET-OMat) where that lies near the starting structure, and from the starting structure too where the guess goes far. A few collinear magnetic orders are tried wherever a moment survives, and the relaxation keeps the starting symmetry unless such an order lowers it. All this is at 0 K, for perfectly ordered crystals, without zero-point energy, spin–orbit coupling or a Hubbard U. VASP gives the energies, forces and stresses, and our own optimiser moves the atoms and the cell, with the stress corrected for the finite cutoff."}, "values": {"volume_Å3_per_atom": 13.43, "density_g_per_cm3": 7.66, "formation_energy_eV_per_atom": -2.671, "band_gap_eV": 3.01, "least_direct_gap_eV": 3.13, "magnetic_order": "none"}, "structure": {"cell": {"a": 8.129}, "sites": [["Ba", "8c", 0.25, 0.25, 0.25], ["Zn", "4a", 0, 0, 0], ["W", "4b", 0.5, 0.5, 0.5], ["O", "24e", 0.262, 0, 0]], "relaxed_in": "optB86b-vdW", "starting_structure": "a calculated one from the Materials Project", "before_relaxation": {"space_group": "Fm-3m", "cell": {"a": 8.261}, "sites": [["Ba", "8c", 0.25, 0.25, 0.25], ["Zn", "4a", 0, 0, 0], ["W", "4b", 0.5, 0.5, 0.5], ["O", "24e", 0.2623, 0, 0]]}}, "notes_on_the_results": {"notes": ["Relaxed Ba₂ZnWO₆: space group Fm-3m, 10 atoms in the primitive cell, 13.43 Å³ per atom, 7.66 g/cm³", "Neighbours: Ba has 12 O at 2.88 Å [BaO₁₂ cuboctahedron]. Zn has 6 O at 2.13 Å [ZnO₆ octahedron]. W has 6 O at 1.93 Å [WO₆ octahedron]. O has 1 W at 1.93 Å, 1 Zn at 2.13 Å (W–O–Zn 180°) and 4 Ba at 2.88 Å. The shortest Ba–Zn distance is 3.52 Å and Ba–W 3.52 Å.", "Formation energy: −2.671 eV per atom, from bcc Ba (space group Im-3m), hcp Zn (space group P6_3/mmc), bcc W (space group Im-3m) and O₂ molecules.", "Magnetism: no moments survive from a start with parallel spins.", "Band gap (optB86b-vdW): 3.01 eV, indirect, from a point near k = (0.44, 0.44, 0.05) to X. The least direct gap is 3.13 eV, at X. Here k is in the reciprocal axes of the conventional cell."]}, "run_times": {"this_calculation": ["VASP, optB86b-vdW single point, 2 runs (10 atoms): 53 s (4×4×4 k-mesh, spin-polarised, light settings) and 71 s (6×6×6 k-mesh) on 16 vCPUs.", "The learned potential PET-OMat, finite-difference Hessian to precondition DFT's relaxation (10 atoms): 9 s on 4 vCPUs (AMD EPYC).", "VASP, optB86b-vdW relaxation (10 atoms, 4×4×4 k-mesh, 3 steps): 94 s on 16 vCPUs (AMD EPYC).", "VASP, optB86b-vdW single point with band energies (10 atoms, 4×4×4 k-mesh, bands at 71 k-points): 2.9 min on 16 vCPUs (Intel Xeon).", "Together these used 1.8 vCPU-hours."]}}